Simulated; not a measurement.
{"material": "amorphous SiO₂/largely crystalline HfO₂ with an oxide layer of 75% C and 25% La", "family": "dipole layers between amorphous silica and largely crystalline hafnia", "design": {"dopant": "La", "codopant": "C", "share": 75}, "added_cations_1e14_per_cm2": {"C": 5.44, "La": 1.81}, "method": "Learned potentials made this structure. NEP89 quenched the two films, and PET-MAD relaxed them, and then, with every mass set to 25 u, melted the middle of the stack at 5000 K, held it at 3200 K for 4.5 ps, cooled it to 1400 K in 9 ps and then to 100 K, and relaxed it. r²SCAN at 500 eV (PAW, Γ point, dipole correction) then relaxed it for up to 12 steps, towards 0.12 eV/Å. Atoms tagged 0 stayed where the potentials put them, and those tagged 2 moved as one body. The undoped stacks' and crystalline oxides' values were calculated beforehand in the DFT code, with the same PAW files. A threshold shift is the vacuum step of a blank, which is the same stack with a layer of HfO₂, less this stack's. In trials with C alone, no chain of bonds joined the silica to the hafnia in 12 of 16 cells. The shift of such a cell is that of two separate faces with the oxide between them, and not of a bonded gate stack. About half of the carbon was free CO₂.", "check_against_measurements": "This method missed its check: for six elements, differences between mean shifts were 0.32 V off, where 0.25 was allowed and predicting no change gives 0.44. That supports a large change's direction, and not its size. The other quantities are unchecked.", "limits": "There is no silicon channel, gate metal or fixed charge, and the layer was put at the interface by hand. The potentials have no explicit long-range electrostatics. PET-MAD's energies favour large dipoles more than r²SCAN's do, so it probably exaggerates differences between layers. The slab's free faces can set its gap. The melt's height is fixed by an assumed volume for each oxide, which the added thickness mostly repeats.", "note": "This is one small glass. Its step scatters from glass to glass by 0.6 to 1.2 V, depending on the layer, so only the mean of many is a prediction. A state's shares are as the DFT code divides it among the atoms, and another division would give other shares.", "zero_of_the_shifts": "The blank only adds HfO₂ to HfO₂, which should shift nothing, yet its vacuum step lies 0.26 ± 0.05 V from that of the stack with no layer, for an unknown cause. So the zero of these shifts is unsure by about that much, and those from the blank were mostly more negative than the measured ones.", "r2SCAN": {"vacuum_step_hafnia_less_silica_eV": -0.657, "slab_gap_eV": 3.966, "highest_filled_state_shares": {"O": 0.95, "Si": 0.0, "Hf": 0.04, "La": 0.0, "C": 0.0}, "lowest_empty_state_shares": {"O": 0.07, "Si": 0.0, "Hf": 0.01, "La": 0.89, "C": 0.02}, "threshold_shift_V": -0.709, "largest_force_left_eV_per_angstrom": 1.107, "dopants": {"C": {"effective_coordination_number": 2.14, "oxygen_bond_angstrom": 1.181, "share_of_its_oxygens_on_Si": 0.0, "share_of_its_oxygens_on_Hf": 0.23}, "La": {"effective_coordination_number": 5.55, "oxygen_bond_angstrom": 2.443, "share_of_its_oxygens_on_Si": 0.15, "share_of_its_oxygens_on_Hf": 0.69}}, "Si_O_Si_bridges": 47, "oxygens_on_one_Si": 2, "O_O_bonds": 0}, "structure_from_the_learned_potentials": {"cell_angstrom": [10.5, 10.5, 30.0], "elements": "O O O O O Si Si O Si Si Si Si O O O O O O Si O O O Si O Si Si O Si Si O O O O O O Si O O O O Si O O O O Si Si Si O O O Si Si Si O O O O O O O Si O O O Si O O Si Si O O Hf O O O Hf Hf O O O O Hf O O Hf O O Hf O Hf O O O Hf O O O O O Hf Hf O O O O O O O Hf O O O O O O O Hf Hf Hf Hf O O O O O Hf O O Hf Hf O O Hf Hf O O Hf Hf O Hf Hf O O O La O C O O O O O C O C O C O O C O O O C O La", "tags": "00011101110100101100001110110011101000110001010010101100001001111000111112211211212111211122221112222112222221121112112221112222221211211211122111111111111111111111111", "positions_angstrom": [[0.65, 7.372, 8.573], [7.923, 1.244, 8.802], [8.606, 9.774, 5.789], [2.149, 3.1, 13.085], [3.203, 10.017, 10.429], [8.031, 6.684, 9.899], [7.054, 9.508, 6.231], [6.986, 6.78, 11.135], [8.205, 2.799, 9.149], [5.688, 5.956, 11.59], [3.577, 5.791, 7.164], [3.828, 9.809, 13.687], [9.646, 9.429, 8.096], [1.666, 3.479, 5.237], [8.952, 7.983, 10.071], [0.365, 2.667, 7.335], [0.332, 4.625, 11.905], [2.767, 7.026, 10.97], [6.63, 6.561, 6.967], [2.725, 1.775, 6.858], [2.504, 6.864, 6.565], [7.392, 6.573, 8.411], [2.499, 1.675, 12.401], [1.348, 1.109, 11.419], [6.965, 3.296, 11.826], [6.426, 0.661, 8.539], [5.633, 0.449, 9.932], [9.521, 4.211, 11.09], [10.016, 9.482, 6.528], [9.395, 3.806, 5.464], [9.592, 2.988, 10.004], [9.004, 5.432, 10.176], [4.879, 10.023, 12.416], [0.58, 0.2, 6.345], [6.562, 2.008, 12.642], [1.262, 1.297, 7.348], [8.175, 3.65, 7.777], [7.003, 2.709, 5.538], [6.991, 3.231, 10.183], [4.884, 5.72, 10.205], [0.353, 3.848, 6.188], [1.536, 0.612, 8.777], [5.041, 6.431, 7.255], [3.894, 1.765, 11.542], [3.737, 4.37, 6.418], [3.172, 7.075, 12.571], [5.783, 1.675, 5.847], [3.136, 2.977, 5.853], [8.467, 3.804, 12.248], [4.432, 2.27, 5.12], [2.827, 0.642, 13.622], [7.929, 3.869, 6.19], [3.276, 5.696, 10.125], [1.666, 0.011, 10.246], [6.676, 9.743, 7.804], [6.801, 7.912, 6.062], [5.627, 1.62, 7.481], [6.175, 0.134, 5.405], [4.772, 6.771, 12.655], [0.434, 5.36, 6.805], [0.163, 8.031, 6.112], [10.237, 8.516, 9.286], [0.623, 9.302, 10.38], [5.984, 4.529, 12.286], [2.955, 8.458, 13.383], [0.928, 6.899, 7.018], [2.892, 5.455, 8.595], [7.207, 5.324, 6.08], [4.491, 0.313, 11.036], [1.866, 4.518, 12.331], [2.722, 4.43, 10.964], [2.324, 5.815, 13.209], [10.22, 2.502, 19.62], [1.503, 0.102, 22.867], [10.247, 8.207, 24.877], [6.738, 6.489, 21.246], [6.701, 7.713, 19.61], [3.25, 1.518, 23.351], [5.368, 0.955, 19.156], [1.952, 9.119, 18.811], [6.751, 0.148, 24.822], [6.026, 1.27, 16.507], [10.248, 6.767, 23.354], [3.206, 4.009, 20.929], [8.194, 8.99, 19.108], [6.819, 2.497, 19.61], [4.998, 7.881, 23.064], [3.285, 6.5, 21.254], [1.487, 10.37, 20.749], [7.399, 3.703, 15.132], [4.999, 9.354, 24.452], [8.51, 5.353, 22.868], [3.249, 0.149, 24.823], [8.496, 7.879, 23.066], [3.122, 2.519, 19.403], [3.246, 9.183, 20.946], [6.754, 1.244, 21.23], [6.745, 8.207, 24.88], [4.999, 2.633, 23.06], [6.751, 5.398, 24.823], [5.0, 4.104, 24.451], [1.468, 5.141, 20.705], [7.961, 0.453, 14.668], [10.252, 5.398, 24.827], [3.25, 5.399, 24.825], [3.25, 8.209, 24.878], [8.51, 0.101, 22.868], [1.502, 5.351, 22.868], [10.252, 0.147, 24.825], [8.511, 5.129, 20.721], [5.026, 3.512, 19.242], [8.5, 2.63, 23.065], [1.438, 3.702, 19.141], [8.19, 6.379, 19.152], [10.225, 6.439, 21.109], [1.499, 7.88, 23.067], [6.776, 3.95, 21.035], [4.634, 0.188, 17.376], [3.248, 6.769, 23.353], [6.747, 6.768, 23.354], [1.5, 9.354, 24.453], [4.998, 6.427, 19.266], [2.1, 3.633, 15.935], [1.749, 6.485, 19.173], [5.004, 0.106, 22.867], [10.251, 2.957, 24.875], [8.5, 9.353, 24.453], [6.748, 2.958, 24.876], [1.502, 2.63, 23.063], [1.502, 4.103, 24.452], [8.497, 10.287, 20.689], [3.252, 2.958, 24.877], [10.317, 9.278, 20.645], [4.992, 4.99, 20.749], [6.749, 1.52, 23.352], [2.87, 9.511, 16.822], [7.663, 9.318, 16.284], [8.503, 4.103, 24.452], [3.358, 7.638, 19.6], [10.235, 1.246, 21.256], [5.012, 10.317, 20.773], [10.251, 1.517, 23.351], [5.001, 5.354, 22.866], [8.508, 3.674, 19.176], [8.974, 7.618, 14.197], [5.412, 1.892, 14.555], [10.25, 3.939, 21.019], [1.221, 3.039, 16.387], [3.327, 1.259, 21.081], [9.614, 4.334, 14.91], [6.151, 6.524, 15.853], [3.416, 1.663, 17.568], [6.662, 9.168, 21.059], [7.801, 10.153, 15.497], [1.369, 1.211, 19.312], [9.151, 7.237, 15.272], [9.315, 6.825, 16.348], [8.513, 4.008, 15.005], [3.841, 6.488, 16.061], [4.675, 10.068, 15.024], [1.818, 9.254, 17.465], [8.531, 1.21, 19.281], [0.696, 9.026, 16.977], [4.966, 8.973, 18.913], [4.994, 6.502, 15.953], [0.308, 2.452, 16.812], [10.134, 7.704, 18.87]]}, "structure_after_r2SCAN": {"cell_angstrom": [10.5, 10.5, 30.0], "elements": "O O O O O Si Si O Si Si Si Si O O O O O O Si O O O Si O Si Si O Si Si O O O O O O Si O O O O Si O O O O Si Si Si O O O Si Si Si O O O O O O O Si O O O Si O O Si Si O O Hf O O O Hf Hf O O O O Hf O O Hf O O Hf O Hf O O O Hf O O O O O Hf Hf O O O O O O O Hf O O O O O O O Hf Hf Hf Hf O O O O O Hf O O Hf Hf O O Hf Hf O O Hf Hf O Hf Hf O O O La O C O O O O O C O C O C O O C O O O C O La", "tags": "00011101110100101100001110110011101000110001010010101100001001111000111112211211212111211122221112222112222221121112112221112222221211211211122111111111111111111111111", "positions_angstrom": [[0.65, 7.372, 8.573], [7.923, 1.244, 8.802], [8.606, 9.774, 5.789], [2.213, 2.957, 13.051], [3.206, 9.915, 10.242], [8.002, 6.65, 9.92], [7.054, 9.508, 6.231], [6.9, 6.801, 11.082], [8.161, 2.796, 9.185], [5.703, 5.853, 11.587], [3.577, 5.791, 7.164], [4.036, 9.617, 13.503], [9.646, 9.429, 8.096], [1.666, 3.479, 5.237], [8.96, 7.918, 10.065], [0.365, 2.667, 7.335], [0.292, 4.498, 11.981], [2.803, 6.902, 10.965], [6.63, 6.561, 6.967], [2.725, 1.775, 6.858], [2.504, 6.864, 6.565], [7.392, 6.573, 8.411], [2.656, 1.54, 12.419], [1.457, 0.982, 11.476], [6.912, 3.145, 11.998], [6.426, 0.661, 8.539], [5.672, 0.39, 9.897], [9.459, 4.112, 11.178], [10.016, 9.482, 6.528], [9.395, 3.806, 5.464], [9.564, 2.979, 10.004], [8.892, 5.367, 10.323], [4.924, 9.725, 12.14], [0.58, 0.2, 6.345], [6.394, 2.015, 12.956], [1.262, 1.297, 7.348], [8.175, 3.65, 7.777], [7.003, 2.709, 5.538], [6.97, 3.095, 10.312], [4.882, 5.492, 10.237], [0.353, 3.848, 6.188], [1.536, 0.612, 8.777], [5.041, 6.431, 7.255], [3.954, 1.617, 11.449], [3.737, 4.37, 6.418], [3.184, 6.934, 12.564], [5.783, 1.675, 5.847], [3.136, 2.977, 5.853], [8.461, 3.587, 12.342], [4.432, 2.27, 5.12], [3.1, 0.486, 13.593], [7.929, 3.869, 6.19], [3.278, 5.566, 10.134], [1.683, -0.04, 10.229], [6.676, 9.743, 7.804], [6.801, 7.912, 6.062], [5.627, 1.62, 7.481], [6.175, 0.134, 5.405], [4.778, 6.634, 12.66], [0.434, 5.36, 6.805], [0.163, 8.031, 6.112], [10.222, 8.5, 9.284], [0.606, 9.284, 10.368], [6.086, 4.5, 12.348], [3.018, 8.345, 13.326], [0.928, 6.899, 7.018], [2.892, 5.455, 8.595], [7.207, 5.324, 6.08], [4.484, 0.167, 10.908], [1.852, 4.36, 12.32], [2.629, 4.3, 10.902], [2.323, 5.673, 13.185], [10.679, 1.176, 18.838], [1.928, -1.253, 22.097], [10.673, 6.852, 24.107], [7.172, 5.135, 20.442], [7.169, 6.408, 18.823], [3.676, 0.164, 22.581], [5.325, -0.18, 18.646], [2.388, 7.798, 18.074], [7.177, -1.206, 24.052], [6.705, 0.379, 16.6], [10.674, 5.412, 22.584], [3.719, 2.681, 20.177], [8.609, 7.719, 18.303], [7.263, 1.124, 18.656], [5.424, 6.527, 22.294], [3.716, 5.169, 20.46], [1.931, 9.067, 20.011], [7.759, 3.306, 15.521], [5.425, 8.0, 23.682], [8.936, 3.998, 22.098], [3.675, -1.206, 24.054], [8.922, 6.524, 22.296], [3.633, 1.218, 18.76], [3.684, 7.832, 20.209], [7.192, -0.125, 20.36], [7.171, 6.853, 24.11], [5.425, 1.278, 22.29], [7.176, 4.043, 24.053], [5.425, 2.749, 23.681], [1.898, 3.83, 19.952], [8.501, 0.218, 14.297], [10.678, 4.043, 24.057], [3.675, 4.045, 24.055], [3.676, 6.854, 24.108], [8.936, -1.253, 22.098], [1.927, 3.997, 22.098], [10.677, -1.208, 24.055], [8.947, 3.776, 19.921], [5.49, 2.359, 18.312], [8.926, 1.275, 22.295], [1.914, 2.406, 18.446], [8.643, 5.075, 18.348], [10.662, 5.096, 20.305], [1.924, 6.525, 22.297], [7.218, 2.594, 20.151], [5.118, -0.979, 16.796], [3.674, 5.414, 22.583], [7.173, 5.414, 22.584], [1.926, 7.999, 23.683], [5.446, 5.186, 18.468], [2.347, 2.717, 15.726], [2.186, 5.178, 18.4], [5.43, -1.249, 22.097], [10.677, 1.602, 24.105], [8.926, 7.998, 23.683], [7.174, 1.604, 24.106], [1.928, 1.275, 22.294], [1.928, 2.748, 23.682], [8.923, 8.98, 19.918], [3.678, 1.603, 24.107], [10.748, 7.959, 19.852], [5.499, 3.694, 19.942], [7.174, 0.165, 22.582], [3.288, 8.563, 16.193], [8.28, 8.666, 15.361], [8.929, 2.749, 23.682], [3.773, 6.324, 18.832], [10.695, -0.094, 20.464], [5.42, 8.959, 20.096], [10.677, 0.162, 22.581], [5.426, 4.0, 22.096], [8.973, 2.348, 18.323], [10.212, 7.298, 13.289], [5.598, 1.744, 15.169], [10.666, 2.6, 20.238], [1.538, 1.98, 16.084], [3.656, -0.078, 20.459], [10.018, 3.28, 14.956], [6.674, 6.162, 15.798], [3.976, 0.648, 16.688], [7.091, 7.801, 20.295], [8.391, 9.696, 14.837], [1.914, -0.092, 18.545], [10.125, 6.778, 14.305], [10.001, 6.186, 15.296], [8.896, 3.279, 15.234], [4.384, 5.753, 15.784], [5.15, 9.689, 14.673], [2.222, 8.229, 16.8], [9.018, -0.118, 18.5], [1.069, 8.203, 16.329], [5.422, 7.786, 18.124], [5.525, 5.957, 15.791], [0.682, 1.234, 16.376], [10.589, 6.456, 18.107]]}, "run_times": ["melt and quench of 2 cells with the learned potential PET-MAD, 64 runs (167 atoms): 2,798 to 6,594 s each on 4 vCPUs (AMD EPYC, Intel Xeon).", "r²SCAN relaxation, 121 runs (167 atoms): 194 to 1,022 s each on 16 vCPUs (AMD EPYC, Intel Xeon).", "HSE06 single point, 4 runs (167 atoms): 457 to 934 s each on 16 vCPUs (AMD EPYC, Intel Xeon)."]}